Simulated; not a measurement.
{"step": "Ir(MeCp)* + O* → Ir* + cyclo[C(CH3)CH(O)CHCHCH]*", "abbreviations": {"MeCp": "methylcyclopentadienyl, C6H7"}, "face": "Ir(100)", "about": "Part of a network of reactions for the thermal atomic layer deposition of Ir on itself. The slab was cut from the crystal at rev-vdW-DF2's lattice (a = 3.859 Å), and is 7.7 Å thick, with its lowest 60% of atoms held. In rev-vdW-DF2 its surface energy is 22% above that of the lowest face that was tried, (111). In rev-vdW-DF2's tests of this slab with Cl, CO and an adatom, a finer k-mesh than the energies' moved an energy of adsorption by up to 0.009 eV (0.5%), a wider cell (where the site was the same) by 0.02 eV (0.9%), and more held layers by 0.06 eV (3.3%), where the percentages are of those energies' mean size. This face is as it was cut. A real clean Ir(100) takes on a denser, nearly hexagonal top layer, which many adsorbates undo, and which wasn't calculated.", "method": "Plane-wave PAW DFT in our DFT code. rev-vdW-DF2 made the structures and vibrations, from starts that learned potentials proposed, and r²SCAN+rVV10, optB88-vdW and RPBE are single points on those structures. optB88-vdW is close kin to rev-vdW-DF2, so their agreement shows little, and RPBE has no dispersion, so it binds large fragments too weakly. A star marks what is adsorbed. Each fragment is alone in its cell on a clean face, where a film that grows is crowded and rough. Energies are electronic, with no zero-point energy unless they say so. The slab is Ir80, with its lowest 48 atoms held, in a cell of 1.19 nm² by 27.5 Å, with a dipole correction. Its k-mesh is 2×2 shifted for structures and 3×3 shifted for energies, which are extrapolated from a Gaussian smearing of 0.2 eV. Each energy had a search for lower electronic states. rev-vdW-DF2's also tested for a magnet, and the other methods have spin only where it found one. Wavenumbers are with the slab held still, so by the reduced mass the stretch of a bond to one of its atoms is too low, by up to about half where that atom is much the lighter. Reactants and products are each at their lowest found, and apart, from runs that aren't among those timed here. Atoms count as bonded within 1.22 times the sum of their covalent radii plus 0.1 Å, and hollows of different stacking aren't told apart.", "search": "The learned potential PET-MAD began 64 scans, and refined the lowest, which it also tried at 24 other places. Another learned potential climbed from 32 copies of the lowest tops. DFT tried 2 of the lowest paths, and a lower one may exist. Moves between sites and conformers are taken to be faster than the step. One calculator jumped between all these structures, which is the likely cause of any warning on its trajectory's energy.", "known_errors": ["Against 15 barriers of small molecules on Ru, Rh, Ir and NiAl, derived from measurements (three are those of functionals that match molecular beams, one of them RPBE), the mean absolute error was 0.41 eV (46% of the mean size) in rev-vdW-DF2, 0.50 (55%) in r²SCAN+rVV10, 0.35 (39%) in optB88-vdW and 0.16 (18%) in RPBE. On average rev-vdW-DF2 put the 7 from the gas 0.56 eV (77%) too low, the 5 splittings on the surface 0.29 eV (31%) too low and the 3 recombinations 0.28 eV (22%) too high. In rev-vdW-DF2, 29 differences between them of over 0.2 eV (0.87 on average) were 58% off, and 86% had the right sign. So rev-vdW-DF2 missed our pass mark (0.2 eV and 25%, with differences under 50% off and 85% right in sign). RPBE met it. Trends between faces are barely tested. No measured case had a halogen, a precursor or a large ligand, or was on Mo or a silicide.", "In all 26 whole reactions that were checked against tabulated enthalpies (of metal halides, carbonyls and RuO₄), all four methods put the way from the gaseous precursor to the film too far uphill, by a mean 1.6 to 1.9 eV a molecule (47% to 57% of the mean size). Their spread doesn't show this error, and how it's shared among the steps is unknown.", "A random 162 steps were searched again on PET-MAD alone, about three times as hard and from another seed. In rev-vdW-DF2 its top was over 0.1 eV lower (about 14% of a typical barrier) in 24, and that much higher in 11. Only 10 of the lower ones were converged saddles that lead to the products, and those were at most 0.5 eV lower.", "As a test of the program alone, VASP made r²SCAN+rVV10 single points on the same structures for 1099 steps of smaller fragments without spin. Its barriers differed from our DFT code's by a mean 0.004 eV (0.6% of their mean size), and by at most 0.03."], "outcome": "The top is a saddle that was converged on DFT's forces, with a negative curvature along its mode. DFT relaxations from its two sides gave the structures before and after it. Those could stop at 0.05 eV/Å, so either may be a shelf and no true minimum. It's the highest point of a path of several stages, not all of which DFT followed.", "top_above_the_reactants_eV": {"r²SCAN+rVV10": 2.62, "RPBE": 3.17}, "reaction_energy_eV": {"rev-vdW-DF2": 0.69, "r²SCAN+rVV10": 0.69, "optB88-vdW": 0.72, "RPBE": 1.39, "range": "0.70 eV, 80% of their mean size (0.03 eV without RPBE)", "signs": "agree"}, "rates": {"about": "By transition-state theory, at kT/h over the highest in free energy of the top and the two sides, with no tunnelling, diffusion or count of equivalent paths. Where two fragments meet, a constant is per site, and is to be multiplied by both coverages. The adsorbate's atoms vibrate harmonically on a rigid slab, with imaginary modes and those under 50 cm⁻¹ raised to that, which understates the entropy of what is loosely bound.", "°C": [200, 300, 400], "forward": {"rev-vdW-DF2_zero_point_change_to_the_top_eV": -0.09, "rev-vdW-DF2_prefactor_over_the_top_at_300_°C_per_s": "2.7e+11", "log10_rate_constant_per_s": {"rev-vdW-DF2": [-14.1, -9.6, -6.5], "r²SCAN+rVV10": [-15.5, -10.8, -7.5], "optB88-vdW": [-14.1, -9.6, -6.5], "RPBE": [-21.4, -15.6, -11.6], "range": [7.3, 6.0, 5.1], "range_without_RPBE": [1.4, 1.2, 1.0]}}, "backward": {"rev-vdW-DF2_zero_point_change_to_the_top_eV": -0.11, "rev-vdW-DF2_prefactor_over_the_top_at_300_°C_per_s": "1.3e+13", "log10_rate_constant_per_s": {"rev-vdW-DF2": [-5.0, -1.8, 0.5], "r²SCAN+rVV10": [-6.4, -2.9, -0.5], "optB88-vdW": [-4.6, -1.5, 0.8], "RPBE": [-4.9, -1.6, 0.6], "range": [1.8, 1.4, 1.3], "range_without_RPBE": [1.8, 1.4, 1.3]}}}, "in_rev-vdW-DF2": {"apart": {"Ir(MeCp)*": "Ir to 4 Ir", "O*": "O to 2 Ir", "Ir*": "Ir to 4 Ir", "cyclo[C(CH3)CH(O)CHCHCH]*": "C to 1 Ir (×4); O to 2 Ir"}, "along_the_path": {"before": {"eV_against_the_top_on_the_structures_mesh": -1.65, "parting_Ir1–C13_Å": 2.15, "forming_C7–O15_Å": 3.15, "bonded": "Ir to 4 Ir; C to 1 Ir (×2); O to 2 Ir"}, "top": {"eV_against_the_top_on_the_structures_mesh": 0.0, "parting_Ir1–C13_Å": 2.17, "forming_C7–O15_Å": 2.05, "bonded": "Ir to 4 Ir; C to 1 Ir (×2); O to 2 Ir"}, "after": {"eV_against_the_top_on_the_structures_mesh": -0.76, "parting_Ir1–C13_Å": 2.13, "forming_C7–O15_Å": 1.45, "bonded": "Ir to 2 Ir; C to 1 Ir (×2); O to 2 Ir"}}, "at_the_top": {"bonds_to_the_slab_Å": {"Ir1–Ir(s)": [2.41, 2.42, 3.03, 3.03], "C6–Ir(s)": [2.19], "C9–Ir(s)": [2.15], "O15–Ir(s)": [1.99, 2.0]}, "own_bonds_Å": {"C2–C6": 1.52, "C6–C7": 1.49, "C7–C9": 1.48, "Ir1–C11": 2.18, "C9–C11": 1.53, "Ir1–C13": 2.17, "C6–C13": 1.54, "C11–C13": 1.44}, "bader_charge_e": -0.68, "bader_charges_e": {"Ir1": 0.07, "C2": 0.02, "C6": -0.07, "C7": 0.08, "C9": -0.09, "C11": -0.09, "C13": -0.1, "O15": -0.77}, "work_function_eV": {"clean": 5.81, "with_it": 4.66}, "d_band_centre_of_the_bonded_atoms_when_clean_eV": -2.02, "largest_move_of_a_slab_atom_Å": 0.18, "wavenumbers_cm-1": "385i 64 104 114 130 158 199 221 249 313 322 356 385 404 434 560 583 606 695 739 748 819 855 923 951 983 1003 1030 1047 1090 1142 1182 1217 1279 1320 1350 1421 1424 2891 2958 2995 3007 3011 3016 3028", "structure_Å": "Ir1 0.00 0.00 1.78; C2 2.47 -3.60 2.98; H3 3.33 -2.96 2.75; H4 2.32 -3.58 4.08; H5 2.73 -4.63 2.70; C6 1.22 -3.13 2.27; C7 0.00 -3.97 2.46; H8 -0.01 -4.73 3.25; C9 -1.19 -3.13 2.21; H10 -2.13 -3.48 2.64; C11 -0.73 -1.79 2.78; H12 -1.36 -1.35 3.57; C13 0.70 -1.78 2.80; H14 1.30 -1.34 3.61; O15 0.00 -5.75 1.46; Ir(s) -1.54 -0.60 0.02; Ir(s) -1.36 2.08 0.04; Ir(s) 1.53 -0.60 0.02; Ir(s) 1.36 2.08 0.05; Ir(s) 1.41 -3.28 0.09; Ir(s) -1.41 -3.28 0.07; Ir(s) -1.43 -6.05 0.10; Ir(s) 1.43 -6.05 0.10"}}, "run_times": ["a search for a fragment's poses with the learned potential PET-MAD (94 atoms): 675 s on 16 vCPUs (Intel Xeon).", "a search for a step's saddles with the learned potential PET-MAD (95 atoms): 4,037 s on 16 vCPUs (Intel Xeon).", "rev-vdW-DF2 search for a saddle and its ends in our DFT code, with the learned potential PET-MAD choosing the steps (95 atoms): 1,613 s on 16 vCPUs (AMD EPYC).", "rev-vdW-DF2 relaxation of a slab in our DFT code (80 atoms): 58 s on 16 vCPUs (Intel Xeon).", "rev-vdW-DF2 single point on a slab in our DFT code, with a search for lower electronic states, 3 runs (80 to 95 atoms): 70 to 1,071 s each on 16 vCPUs (AMD EPYC, Intel Xeon).", "r²SCAN+rVV10 single point on a slab in our DFT code, with a search for lower electronic states, 2 runs (80 to 95 atoms): 261 to 410 s each on 16 vCPUs (AMD EPYC, Intel Xeon).", "optB88-vdW single point on a slab in our DFT code, with a search for lower electronic states, 2 runs (80 to 95 atoms): 65 to 78 s each on 16 vCPUs (AMD EPYC).", "RPBE single point on a slab in our DFT code, with a search for lower electronic states, 2 runs (80 to 95 atoms): 49 to 82 s each on 16 vCPUs (AMD EPYC).", "searches for saddles and their ends with a learned potential, and not DFT (95 atoms): 13 s on one shared H100.", "rev-vdW-DF2 force constants of an adsorbate by finite differences in our DFT code, 3 runs (95 atoms): 989 to 2,155 s each on 16 vCPUs (AMD EPYC, Intel Xeon)."]}